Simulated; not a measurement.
{"formula": "Ta4FeGa", "space_group": "P4/mcc", "property": "electric field gradients and quadrupole couplings", "method": {"name": "r²SCAN", "program": "dft", "known_error": "In our tests on 74 crystals, none a known magnet or with a U, 83 quadrupole couplings lay typically 10% from the measured ones, but small ones can be far off, and in four salts with nearly degenerate d orbitals Fe's Mössbauer splittings were mostly 1.6 to 3 times too large."}, "notes": ["The gradients are for atoms at rest. Vzz is the tensor's principal value of largest size. A coupling is the size of eQVzz/h, for the isotope's tabulated quadrupole moment Q (Stone, IAEA, INDC(NDS)-0833, 2021).", "Spin–orbit coupling is left out, which can move the gradients at and beside Ta. In our tests it moved some heavy elements' by next to nothing, and Bi's in Bi₂Se₃ by over half.", "The gradients are those of the magnetic state, whose order, uneven filling of the orbitals or slight distortion can give a site a gradient or an asymmetry that the structure's symmetry forbids. Where it makes a site's atoms differ, the largest is given. An NQR line leaves out the hyperfine field of that order, which would split it.", "The remaining notes are on the crystal's structure and ground state.", "r²SCAN puts the magnetic metals Cr, Fe and Co too low in energy beside many of their compounds, so one that has been made can seem unstable, most of all where that element is among its competing phases.", "r²SCAN can give a metal moments that are too large, or that the real one lacks, and can choose the wrong order."], "caution": "Some of these results are doubtful; see the notes after them.", "structure": {"cell": {"a": 6.273, "c": 4.993}, "sites": [["Ta", "8m", 0.1476, 0.3316, 0], ["Fe", "2a", 0, 0, 0.25], ["Ga", "2c", 0.5, 0.5, 0.25]], "relaxed_in": "r²SCAN", "starting_structure": "a calculated one, made by putting other elements into a structure from the Materials Project or the Crystallography Open Database and relaxing it with the learned potential PET-OMat"}, "values": {"sites": {"Ta": {"Vzz_1e21_V_per_m2": 11.3, "asymmetry": 0.24, "isotope": "181Ta", "quadrupole_coupling_size_MHz": 869, "highest_NQR_line_MHz": 185}, "Fe": {"Vzz_1e21_V_per_m2": 1.75, "asymmetry": 0.0}, "Ga": {"Vzz_1e21_V_per_m2": 5.19, "asymmetry": 0.0, "Vzz_axis": "along c (towards a neighbouring Ga)", "isotope": "69Ga", "quadrupole_coupling_size_MHz": 21.5, "highest_NQR_line_MHz": 10.7}}}, "ground_state": {"method": "r²SCAN", "program": "dft", "energy_above_hull_meV_per_atom": 25, "magnetic_order": "antiferromagnetic"}, "notes_on_the_results": {"notes": ["By Löwdin's projections, Ga's p orbital along the axis of Vzz holds 0.78 electrons, and the two across it 1.00 each on average. These counts move charge from anions to cations, so they compare only between sites with like neighbours, and to about 0.03 electron. In our tests such counts followed large changes of a gradient, but not always those of about 10%.", "At Ta and Fe, a coarser mesh of k-points may change the gradient by up to a quarter, or by 0.04 × 10²¹ V/m² where it is small."]}, "run_times": {"this_property": ["r²SCAN single point with electric field gradients, 2 runs (24 atoms, spin-polarised): 48 s (250 k-points) and 67 s (450 k-points) on 16 vCPUs (AMD EPYC).", "r²SCAN single point (24 atoms, 250 k-points, spin-polarised): 62 s on 16 vCPUs (AMD EPYC).", "Together these used 47 vCPU-minutes."]}}